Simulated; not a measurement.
{"formula": "RhCuZn4", "space_group": "Cmcm", "property": "optical response and colour of a metal", "method": {"name": "r²SCAN", "program": "dft", "known_error": "In our tests on 21 metals, its reflectance near 633 nm missed the measured one by 4 percentage points in the median, but by 19 to 28 in copper, TiN and AuAl₂, and in an earlier test by 38 in VN."}, "notes": ["The spectrum is that of independent particles, without local fields or spin–orbit coupling. The free electrons' damping isn't calculated, but taken as 0.1 eV. The transitions between bands are smeared by 0.1 eV, and their lifetimes, which would smooth peaks and dips, are left out.", "A reflectance is a flat surface's at normal incidence, and the colour is that of its mirror reflection in daylight. They and ε are means over polarisations. The film is free-standing and has that mean ε, and the sunlight is AM1.5G. The sphere is far smaller than the wavelength, and a value for a range is a mean over photon energy.", "The lowest plasmon is taken as the first energy at which ε₁ rises through zero with an ε₂ under 2, or under 5 if that zero is sharp. The strongest peak of energy loss can lie far higher. Over 8 eV ε₁ often grazes zero, so the plasmon can be many eV wide, and another zero could have counted. Its energy hasn't been tested against measurement."], "structure": {"cell": {"a": 3.783, "b": 11.225, "c": 7.479}, "sites": [["Rh", "4c", 0, 0.1601, 0.25], ["Cu", "4c", 0, 0.8385, 0.25], ["Zn", "4a", 0, 0, 0], ["Zn", "4c", 0, 0.4999, 0.25], ["Zn", "8f", 0, 0.3273, 0.5003]], "relaxed_in": "r²SCAN", "starting_structure": "a calculated one from the Alexandria database"}, "values": {"unscreened_plasma_energy_of_free_electrons_eV": 5.67, "least_unscreened_plasma_energy_over_polarisations_eV": 5.22, "polarisation_of_plasmon_and_onset": "along a", "lowest_plasmon_eV": 14.18, "interband_onset_eV": null, "reflectance_percent": {"450 nm": 50, "550 nm": 53, "633 nm": 60, "650 nm": 62}, "permittivity_at_633_nm": {"ε1": -7.1, "ε2": 13}, "interband_ε2": {"0.5 eV": 74, "0.75 eV": 55, "1 eV": 36, "1.25 eV": 29, "1.5 eV": 18, "2 eV": 13, "3 eV": 12, "5 eV": 7.9}, "plasmonic_quality_−ε1/ε2_at_633_nm": 0.54, "colour_CIELAB": {"L*": 78, "a*": 4, "b*": 4, "C*": 5}, "sunlight_absorbed_by_an_opaque_piece_percent": 33, "daylight_through_a_10_nm_film_percent": 32, "width_of_hyperbolic_range_eV": 0.0, "absorption_of_a_small_sphere_in_water_um2_per_um3": {"400 to 700 nm": 19, "700 to 1350 nm": 4.3}, "mean_interband_ε2_from_800_to_2500_nm": 40}, "ground_state": {"method": "r²SCAN", "program": "dft", "energy_above_hull_meV_per_atom": 59, "magnetic_order": "none"}, "notes_on_the_results": {"notes": ["The free electrons' plasma energy is 5.67 eV (6.2 along a, 5.2 along b and 5.5 along c). The plasmon is given for light polarised along a, where the crystal conducts best. That polarisation's ε₁ first rises through zero at 3.73 eV, but with an ε₂ of 11 that is too damped to count as a plasmon. The lowest zero that is sharp, or has little loss, is the plasmon at 14.18 eV.", "For light polarised along a, the ε₂ of the transitions between bands is already over 1 at 0.3 eV, the lowest energy that is looked at, so no onset is given. A clear window, in which it stays under 1 just above the plasmon, is looked for only where the plasmon lies under 5 eV.", "At 633 nm, by axis, ε is −5.4 + 12i along a, −4.7 + 12i along b and −11 + 15i along c. Depending on the polarisation, it reflects 57% along a, 55% along b and 67% along c, a contrast of 12 points.", "The absorption of a small sphere of it in water has no strong, clear peak between 0.5 and 5 eV, but rises to 68 μm² per μm³ by 5 eV. The sphere's plasmon needs ε₁ near −3.5 and a small ε₂.", "From 3.74 eV to 3.87 eV, ε₁ is negative for one polarisation and positive for another. But to count as hyperbolic it has to be larger in size than ε₂ in both, and no such range is 0.05 eV wide. Within that stretch it comes nearest at 3.80 eV, where ε is 0.13 + 11i along a, −1.5 + 13i along b and −2.1 + 11i along c."]}, "run_times": {"this_property": ["r²SCAN single point with independent-particle optics (12 atoms, 400 k-points, 148 bands, k·p interpolation between the k-points): 3.3 min on 4 vCPUs (AMD EPYC)."]}}